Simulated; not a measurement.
{"formula": "Ir2ZnIn", "space_group": "Fm-3m", "property": "plasma frequency and Fermi velocity", "method": {"name": "r²SCAN", "program": "The DFT code and BoltzTraP2 26.3.1", "known_error": "In our tests on 28 metals, its plasma frequencies missed the measured ones by 13% in the median and were mostly too high, most of all in the magnets Fe and FeSn, at 1.7 and 2.6 times the measured."}, "notes": ["BoltzTraP2 interpolated the bands from 120 irreducible k-points. The sums over the Fermi surface are at 300 K, without spin–orbit coupling. The plasma frequency is Drude's, unscreened. All electrons are taken to have one mean free path λ, which isn't calculated. Correlations that make electrons heavier are left out."], "values": {"plasma_frequency_eV": 6.54, "rms_fermi_velocity_1e5_m_per_s": 10.1, "resistivity_times_mean_free_path_1e-16_ohm_m2": 11.8}, "structure": {"cell": {"a": 6.24}, "sites": [["Ir", "8c", 0.25, 0.25, 0.25], ["Zn", "4a", 0, 0, 0], ["In", "4b", 0.5, 0.5, 0.5]], "relaxed_in": "r²SCAN", "starting_structure": "a calculated one from the Alexandria database"}, "ground_state": {"method": "r²SCAN", "program": "dft", "energy_above_hull_meV_per_atom": 64, "magnetic_order": "none"}, "notes_on_the_results": {"notes": ["On their own k-mesh, these sums have 0.24 states per eV and atom at the Fermi level."]}, "run_times": {"this_property": ["r²SCAN single point with band energies, 3 runs (4 atoms, 9×9×9 k-mesh): from 4 s (bands at 56 k-points) to 7 s (bands at 320 k-points) on 4 vCPUs (AMD EPYC), summing to 16 s.", "BoltzTraP2, band interpolation and Boltzmann transport, 2 runs (4 atoms, 6 bands): 9 s (56 irreducible k-points) and 14 s (120 irreducible k-points) on 4 vCPUs (Intel Xeon).", "Together these used 2.6 vCPU-minutes."]}}